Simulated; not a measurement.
{"formula": "Cs2NaNpF6", "space_group": "Fm-3m", "property": "orbital make-up of the electronic states", "method": {"name": "r²SCAN+U (U = 1 eV on Np), with Löwdin's projections of the states", "program": "dft", "known_error": "We haven't tested it with a U on an f shell, and without a U another choice of orbitals often changes a share by 10 to 60% of itself, and typically moves a centre by 0.1 eV, or by 0.3 for an early metal's d and 0.7 for a metal's p."}, "notes": ["The DFT code projects the states on free atoms' orbitals, made orthogonal by Löwdin's method, and our own script averages over energy, so counts and shares are approximate.", "A shell's centre is the mean energy of the middle 80% of its filled states, over all its element's atoms, and its marks are the means around their 10% and 90% points. Its count includes its share of the bonds, so a formally empty shell has one too.", "What a shell has below the lowest energy that is counted, as in the 2s bands of N, O and F, is left out, so its count can be short.", "Energies are from the valence-band top, and states are counted down to −12 eV, or −17 for Cs 5p. A shell may have gaps between its marks, so its centre is a mean and needn't be a level. Weight in a distant band can pull a mark far out, and the centre too.", "The U lowers the filled states of the shell that it acts on and raises the empty ones, so these figures depend on its size.", "In reality the 5f states of Np are much changed by spin–orbit coupling and by correlation, which are left out, so their figures are only a rough guide.", "The shares of the highest filled and the lowest empty state are means over any states that are degenerate with them. Those within 0.3 eV can differ, since a flatter band nearby can outweigh that state.", "The rest of the states lies in shells that aren't named, such as most elements' outer s, or in no orbital, as between the atoms. At the lowest empty state it is so large that the named shells are a poor description. Most metals' empty p shells aren't projected on, so their neighbours' counts and shares take in part of that weight.", "The empty d shell of Cs isn't projected on, so the other atoms' shares take in part of that weight.", "The d shell of Np is wide enough to take in part of the neighbours' states, so its weight in the filled states can be too high.", "These states are calculated without spin–orbit coupling, which would split Cs 5p.", "The remaining notes are on the crystal's structure and ground state.", "The ground state's moments on neptunium are the spins alone, without the orbital moments that spin–orbit coupling brings. The real moments on neptunium, and their order, may be quite different, or they may vanish.", "With spin–orbit coupling a gap in r²SCAN+U is usually too narrow, so it needn't be nearer the real one than the gap without.", "r²SCAN+U can choose the wrong magnetic order, or give one to a crystal that really has none."], "caution": "The crystal's structure or ground state is in some doubt; see the notes after the results.", "values": {"filled_shells": {"Cs 5p": {"electrons_per_atom": 5.9, "centre_eV": -9.51, "lower_mark_eV": -9.7, "upper_mark_eV": -8.7}, "Np 6d": {"electrons_per_atom": 1.0, "centre_eV": -6.41, "lower_mark_eV": -9.2, "upper_mark_eV": -5.7}, "Np 5f": {"electrons_per_atom": 4.2, "centre_eV": -0.28, "lower_mark_eV": -3.1, "upper_mark_eV": 0.0}, "F 2p": {"electrons_per_atom": 5.6, "centre_eV": -5.64, "lower_mark_eV": -6.4, "upper_mark_eV": -5.2}}, "shares_within_0.3_eV_of_the_valence_band_top_percent": {"Np 5f": 94, "F 2p": 5, "the rest": 1}, "shares_within_0.3_eV_of_the_conduction_band_bottom_percent": {"Np 5f": 93, "F 2p": 1, "the rest": 5}, "shares_of_the_highest_filled_state_percent": {"Np 5f": 93, "F 2p": 6, "the rest": 1}, "shares_of_the_lowest_empty_state_percent": {"the rest": 99}, "other_spins_edge_below_the_valence_band_top_eV": 5.01, "other_spins_edge_above_the_conduction_band_bottom_eV": 0.14, "top_and_bottom_have_opposite_spins": false}, "structure": {"cell": {"a": 9.224}, "sites": [["Cs", "8c", 0.25, 0.25, 0.25], ["Na", "4a", 0, 0, 0], ["Np", "4b", 0.5, 0.5, 0.5], ["F", "24e", 0.25, 0, 0]], "relaxed_in": "r²SCAN+U (U = 1 eV on Np)", "starting_structure": "a calculated one from the Alexandria database"}, "ground_state": {"method": "r²SCAN+U", "program": "dft", "energy_above_hull_meV_per_atom": 6, "magnetic_order": "ferromagnetic", "kind_of_order_is_decided_in_this_method": false}, "notes_on_the_results": {"notes": ["The highest energy at which Cs 5p holds most of the states is −9.23 eV, and the next band begins 2.35 eV above that.", "The remaining notes are on the crystal's structure and ground state.", "The magnetic order is undecided, since the lowest states are too close to rank with confidence.", "The gap depends on the order: in r²SCAN+U and on the same k-points, another state, with opposed spins and no net moment, has a gap that is 0.07 eV wider.", "An order of the f orbitals strains the crystal by up to 0.9% and shifts atoms by up to 0.05 Å, which is averaged out in the structure that is given.", "The electrons with a U may settle in several states, and this is the lowest that a search found in this cell."]}, "run_times": {"this_property": ["r²SCAN+U single point with density of states (10 atoms, 5×5×5 k-mesh, 11×11×11 k-mesh for the density of states, spin-polarised): 23 s on 16 vCPUs (AMD EPYC)."]}}